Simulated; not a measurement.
{"formula": "TlCd2InF8", "space_group": "P2/m", "property": "spin–orbit splittings at the band edges", "method": {"name": "r²SCAN with spin–orbit coupling", "program": "dft", "known_error": "In our tests on 11 semiconductors with no atom heavier than tellurium, r²SCAN's split-off energies were typically 5% under the measured ones (in Carrier and Wei, arXiv:cond-mat/0403409), while its gaps are usually too narrow, and its spin splittings have had only one test against measurement (Sakano et al., arXiv:1205.3005)."}, "notes": ["The bands, and so the gap, were made self-consistent with spin–orbit coupling, with no atom moved.", "The crystal has an inversion, which with time reversal keeps every level twofold, so no band's spins are split.", "Coordinates of k are in the reciprocal axes of the conventional cell.", "The remaining notes are on the crystal's structure and ground state.", "Without spin–orbit coupling, the gap in r²SCAN of a halide of Tl or Pb is typically about 10% too narrow."], "structure": {"cell": {"a": 5.123, "b": 7.313, "c": 5.163, "beta": 90}, "sites": [["Tl", "1a", 0, 0, 0], ["Cd", "2l", 0.5, 0.2509, 0.5], ["In", "1b", 0, 0.5, 0], ["F", "2m", 0.4156, 0, 0.7293], ["F", "2n", 0.3209, 0.5, 0.7333], ["F", "4o", 0.1691, 0.3036, 0.2344]], "relaxed_in": "r²SCAN", "starting_structure": "a calculated one from the Alexandria database"}, "values": {"r²SCAN_gap_without_the_coupling_eV": 2.5, "r²SCAN_gap_with_the_coupling_eV": 2.48, "valence_top_at": "zone-boundary point k = (0.5, 0.5, 0)", "conduction_bottom_at": "zone-boundary point k = (0, 0.5, 0)", "valence_spin_splitting_meV": 0, "valence_spin_splitting_coefficient_α_eV_Å": 0, "conduction_spin_splitting_meV": 0, "conduction_spin_splitting_coefficient_α_eV_Å": 0}, "ground_state": {"method": "r²SCAN", "program": "dft", "energy_above_hull_meV_per_atom": 85, "magnetic_order": "none"}, "notes_on_the_results": {"notes": ["Without the coupling, neither edge is a threefold level that lies clear of the other bands, so no split-off energy is given."]}, "run_times": {"this_property": ["r²SCAN+SOC single point with band energies (12 atoms, 60 k-points, with a search for the band edges over many further k-points): 23 s on 16 vCPUs (Intel Xeon)."]}}